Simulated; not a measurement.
{"material": "amorphous Ta₅₄Si₃₀Al₈La₈ oxide", "family": "amorphous high-κ oxides", "design": {"base": "Ta", "second": "Si", "second_percent": 30, "third": "Al", "third_percent": 8, "fourth": "La", "fourth_percent": 8, "nitrogen": 0}, "nominal_atomic_percent": {"Al": 2.51, "La": 2.51, "O": 68.65, "Si": 9.4, "Ta": 16.93}, "method": "One cell of this glass, which learned potentials quenched from the melt and DFT then relaxed. One cell's values scatter about the glass's. Springs kept the hot anions from pairing. So fast a quench leaves more disorder than a real glass has, and the composition may really crystallise or unmix. VASP then calculated the cells in r²SCAN+rVV10 at one k-point, without spin. A learned potential proposes how the ions follow a strain or a field, and directions in which it slides are pinned. That can leave one cell's modulus a fifth too high. The moduli are Voigt's averages, an upper bound. Neighbours are counted within 1.32 times the cation's usual distance to its three nearest anions, and their means are over the cations. The mean bond length averages each kind of bond's median. The formation energy is from the elements' crystals and molecules, with no correction. The electrons' responses are plain r²SCAN's. The spectrum is of independent electrons on a finer mesh, with the empty bands raised by HSE06's shift. Tauc's line is fitted where α is 30,000 to 200,000 per cm, and no gap is given where it ends well below the cells' lowest transitions. The index is at 633 nm, from ε∞ in a finite field, with that spectrum's dispersion.", "check_against_measurements": {"summary": "Against measurements on dense films and bulk glasses of oxides and oxynitrides, this method's mean error, and its root-mean-square error in a change, were: density 1% low and 5% (45 cases); Young's modulus 18% low and 21% (29 cases); index 1% high and 3% (34 cases); dielectric constant κ 3% low and 37% (76 cases); Tauc gap 13% low and 23% (31 cases, and 1 with no value). Over amorphous materials of all sorts, they were 1% high and 2% for 50 bond lengths, and 1% high and 13% for 53 coordination numbers. No formation energy or thermal conductivity was compared.", "properties": {"density": {"bar": "met", "least_change_taken_as_resolved": "12%"}, "Young's modulus": {"bar": "missed, with an error in a change of 21% (23% among films), against a bar of 11% and 64% for predicting no change", "least_change_taken_as_resolved": "26%"}, "refractive index": {"bar": "missed, with an error in a change of 4.1% among films, against a bar of 3.5% and 19% for predicting no change", "least_change_taken_as_resolved": "7%"}, "dielectric constant κ": {"bar": "missed, with an error in a change of 37% (45% among films), against a bar of 15% and 90% for predicting no change", "least_change_taken_as_resolved": "57%"}, "Tauc gap": {"bar": "missed, with an error in a change of 23%, against a bar of 9% and 39% for predicting no change", "least_change_taken_as_resolved": "26%"}, "mean bond length": {"bar": "missed, with an error in a change of 2.7% among films, against a bar of 2% and 22% for predicting no change", "least_change_taken_as_resolved": "4%"}, "mean coordination number": {"bar": "missed, with an error in a change of 13% (15% among films), against a bar of 10% and 69% for predicting no change", "least_change_taken_as_resolved": "17%"}}}, "atoms_in_the_cell": {"Al": 2, "La": 3, "O": 68, "Si": 9, "Ta": 17}, "density_g_per_cm3": 5.487, "youngs_modulus_gpa": 77.387, "mean_coordination": 5.194, "mean_bond_length_angstrom": 1.948, "formation_energy_ev_per_atom": -3.091, "bulk_modulus_gpa": 49.74, "shear_modulus_gpa": 31.187, "failures": [], "structure_from_the_learned_potential": {"cubic_cell_side_angstrom": 11.387, "positions_angstrom": {"Al": [[10.175, 8.275, 10.846], [2.925, 1.431, 5.613]], "La": [[9.85, 0.065, 11.025], [6.988, 7.785, 3.719], [6.445, 10.865, 6.14]], "O": [[11.134, 9.75, 3.809], [4.733, 7.821, 7.698], [8.462, 8.597, 10.539], [1.275, 5.147, 9.858], [5.483, 0.589, 7.804], [6.842, 8.573, 6.273], [10.623, 6.64, 10.94], [2.663, 11.197, 6.137], [1.658, 4.593, 2.881], [4.597, 1.233, 5.109], [3.802, 7.948, 2.536], [1.403, 8.999, 6.547], [5.599, 6.557, 5.406], [4.761, 0.548, 2.606], [2.468, 9.93, 3.708], [7.227, 10.989, 0.1], [5.374, 9.597, 4.137], [3.203, 0.982, 9.224], [11.202, 4.442, 5.396], [7.83, 9.03, 1.827], [5.535, 1.326, 10.32], [10.325, 9.383, 0.878], [6.901, 0.932, 4.096], [6.217, 7.284, 0.811], [8.824, 0.355, 5.845], [9.583, 7.452, 3.124], [6.577, 5.292, 3.213], [9.153, 11.213, 8.795], [1.493, 6.399, 0.834], [6.013, 4.654, 0.372], [10.232, 9.586, 6.686], [0.815, 11.337, 10.803], [1.936, 2.154, 4.338], [4.633, 3.071, 8.601], [2.71, 2.611, 6.843], [11.2, 7.414, 5.383], [1.429, 7.368, 3.484], [4.576, 6.592, 10.313], [2.943, 5.04, 7.796], [8.375, 9.515, 4.242], [2.83, 9.929, 8.569], [3.095, 9.197, 10.888], [10.539, 2.091, 4.731], [2.374, 7.315, 9.0], [8.47, 2.813, 2.818], [4.813, 4.05, 6.212], [10.406, 1.992, 7.449], [0.538, 6.344, 7.626], [9.432, 2.185, 0.172], [5.303, 9.921, 1.216], [8.655, 6.045, 5.399], [5.483, 3.124, 3.49], [9.15, 4.638, 7.532], [3.625, 5.489, 3.986], [0.609, 11.212, 7.776], [10.444, 4.774, 3.067], [9.349, 0.16, 2.698], [9.328, 7.241, 7.679], [6.416, 2.098, 1.32], [11.297, 2.396, 2.309], [4.034, 5.696, 1.322], [11.012, 8.734, 9.291], [11.304, 4.304, 0.382], [8.453, 4.662, 1.167], [6.939, 6.206, 7.524], [5.679, 9.069, 9.973], [3.626, 0.312, 0.376], [8.287, 2.952, 5.477]], "Si": [[1.94, 10.416, 7.298], [8.473, 6.029, 7.087], [0.476, 5.681, 11.16], [1.796, 5.896, 8.533], [5.233, 6.088, 0.309], [3.727, 3.682, 7.413], [5.396, 1.496, 3.76], [5.981, 7.351, 6.828], [4.735, 1.47, 8.908]], "Ta": [[2.548, 11.002, 10.391], [4.184, 9.733, 2.786], [1.133, 8.872, 4.544], [10.11, 11.387, 7.294], [8.814, 1.406, 4.096], [9.968, 3.467, 1.344], [11.003, 8.054, 7.572], [6.893, 9.012, 0.041], [9.867, 3.337, 6.328], [0.607, 3.295, 3.787], [2.566, 6.219, 2.363], [6.9, 3.883, 1.86], [5.588, 0.533, 0.621], [9.441, 9.6, 2.734], [3.964, 8.209, 9.476], [5.167, 4.858, 4.58], [10.222, 6.202, 4.303]]}}, "structure_relaxed_by_dft": {"cubic_cell_side_angstrom": 11.394, "positions_angstrom": {"Al": [[10.183, 8.283, 10.855], [2.94, 1.424, 5.62]], "La": [[9.828, 0.07, 11.052], [7.004, 7.8, 3.737], [6.456, 10.883, 6.114]], "O": [[11.141, 9.762, 3.803], [4.71, 7.804, 7.699], [8.473, 8.6, 10.554], [1.264, 5.133, 9.85], [5.473, 0.583, 7.791], [6.815, 8.592, 6.269], [10.644, 6.652, 10.951], [2.668, 11.196, 6.142], [1.652, 4.618, 2.885], [4.606, 1.224, 5.106], [3.732, 7.979, 2.488], [1.424, 8.988, 6.576], [5.605, 6.551, 5.415], [4.753, 0.543, 2.606], [2.46, 9.935, 3.735], [7.24, 10.984, 0.103], [5.348, 9.588, 4.106], [3.208, 0.978, 9.247], [11.239, 4.46, 5.395], [7.836, 9.029, 1.838], [5.541, 1.305, 10.321], [10.321, 9.387, 0.892], [6.907, 0.952, 4.081], [6.217, 7.281, 0.807], [8.84, 0.354, 5.835], [9.602, 7.471, 3.134], [6.567, 5.3, 3.212], [9.185, 11.213, 8.797], [1.522, 6.406, 0.806], [6.02, 4.644, 0.364], [10.272, 9.598, 6.67], [0.804, 11.337, 10.828], [1.956, 2.161, 4.352], [4.647, 3.07, 8.603], [2.719, 2.581, 6.871], [11.206, 7.434, 5.41], [1.377, 7.373, 3.473], [4.558, 6.578, 10.327], [2.942, 5.032, 7.799], [8.372, 9.541, 4.256], [2.861, 9.929, 8.581], [3.08, 9.19, 10.905], [10.551, 2.111, 4.732], [2.356, 7.316, 9.006], [8.47, 2.81, 2.805], [4.795, 4.037, 6.195], [10.422, 1.992, 7.44], [0.539, 6.335, 7.613], [9.439, 2.192, 0.172], [5.322, 9.922, 1.212], [8.679, 6.071, 5.403], [5.455, 3.133, 3.47], [9.15, 4.647, 7.535], [3.603, 5.541, 4.005], [0.632, 11.21, 7.792], [10.427, 4.755, 3.082], [9.35, 0.165, 2.702], [9.349, 7.263, 7.679], [6.414, 2.093, 1.329], [11.315, 2.395, 2.313], [4.058, 5.691, 1.356], [11.028, 8.743, 9.311], [11.324, 4.316, 0.405], [8.463, 4.669, 1.158], [6.954, 6.238, 7.538], [5.675, 9.057, 9.987], [3.629, 0.279, 0.394], [8.306, 2.952, 5.472]], "Si": [[1.962, 10.408, 7.31], [8.488, 6.049, 7.092], [0.486, 5.682, 11.16], [1.794, 5.891, 8.531], [5.236, 6.074, 0.313], [3.731, 3.675, 7.417], [5.396, 1.507, 3.75], [5.97, 7.355, 6.831], [4.738, 1.464, 8.91]], "Ta": [[2.537, 11.002, 10.405], [4.149, 9.768, 2.76], [1.122, 8.871, 4.562], [10.143, 0.002, 7.294], [8.824, 1.42, 4.113], [9.982, 3.472, 1.359], [11.038, 8.064, 7.582], [6.896, 9.001, 0.054], [9.894, 3.355, 6.331], [0.623, 3.307, 3.792], [2.571, 6.249, 2.359], [6.912, 3.889, 1.866], [5.596, 0.526, 0.623], [9.451, 9.618, 2.74], [3.958, 8.204, 9.494], [5.149, 4.867, 4.57], [10.257, 6.214, 4.302]]}}, "run_times": ["melt and quench on the learned potential PET-MAD-S 1.6, 6 runs (99 to 102 atoms): 3,841 to 5,104 s each on 4 vCPUs (Intel Xeon).", "r²SCAN+rVV10 relaxation in VASP, 6 runs (99 to 102 atoms): 763 to 2,235 s each on 16 vCPUs (AMD EPYC, Intel Xeon).", "r²SCAN response to a field in VASP, 3 runs (99 to 102 atoms): 1,360 to 3,021 s each on 16 vCPUs (AMD EPYC, Intel Xeon).", "r²SCAN+rVV10 force constants in VASP, 3 runs (99 to 102 atoms): 641 to 1,106 s each on 16 vCPUs (AMD EPYC, Intel Xeon).", "r²SCAN+rVV10 elastic constants in VASP, 5 runs (99 to 102 atoms): 961 to 1,787 s each on 16 vCPUs (AMD EPYC, Intel Xeon).", "HSE06 levels in VASP, 3 runs (99 to 102 atoms): 242 to 360 s each on 16 vCPUs (AMD EPYC, Intel Xeon).", "r²SCAN optical spectrum in VASP, 3 runs (99 to 102 atoms): 671 to 1,093 s each on 16 vCPUs (AMD EPYC, Intel Xeon).", "r²SCAN response to a field in VASP (again, by damped steps, as the Born charges had missed their sum rule), 2 runs (99 to 102 atoms): 2,791 to 3,730 s each on 16 vCPUs (AMD EPYC)."]}